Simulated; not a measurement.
{"formula": "Sr3Al2Sn2", "space_group": "Immm", "property": "plasma frequency and Fermi velocity", "method": {"name": "r²SCAN", "program": "The DFT code and BoltzTraP2 26.3.1", "known_error": "In our tests on 28 metals, its plasma frequencies missed the measured ones by 13% in the median and were mostly too high, most of all in the magnets Fe and FeSn, at 1.7 and 2.6 times the measured."}, "notes": ["BoltzTraP2 interpolated the bands from 433 irreducible k-points. The sums over the Fermi surface are at 300 K, without spin–orbit coupling. The plasma frequency is Drude's, unscreened. All electrons are taken to have one mean free path λ, which isn't calculated. Correlations that make electrons heavier are left out."], "structure": {"cell": {"a": 4.493, "b": 4.989, "c": 19.94}, "sites": [["Sr", "2a", 0, 0, 0], ["Sr", "4j", 0.5, 0, 0.1824], ["Al", "4i", 0, 0, 0.4367], ["Sn", "4j", 0.5, 0, 0.3592]], "relaxed_in": "r²SCAN", "starting_structure": "a measured one from the Crystallography Open Database"}, "values": {"plasma_frequency_eV": 2.3, "rms_fermi_velocity_1e5_m_per_s": 4.72, "resistivity_times_mean_free_path_1e-16_ohm_m2": 46.5, "lowest_plasma_frequency_eV": 0.91, "highest_plasma_frequency_eV": 2.82, "resistivity_times_mean_free_path_along_best_axis_1e-16_ohm_m2": 28.7, "resistivity_times_mean_free_path_along_worst_axis_1e-16_ohm_m2": 302}, "ground_state": {"method": "r²SCAN", "program": "dft", "energy_above_hull_meV_per_atom": 0, "magnetic_order": "none"}, "notes_on_the_results": {"notes": ["The plasma frequency is 2.82 eV along a, 2.66 along b and 0.91 along c, with a root mean square of 2.30.", "The resistivity times λ is 28.7 × 10⁻¹⁶ Ω m² along a, 37.9 along b and 302 along c, with a harmonic mean of 46.5."]}, "run_times": {"this_property": ["r²SCAN single point with band energies (7 atoms, 200 k-points, bands at 73 k-points): 14 s on 4 vCPUs (AMD EPYC).", "r²SCAN single point with band energies, 4 runs (7 atoms, 200 k-points): from 6 s (bands at 192 k-points) to 14 s (bands at 320 k-points) on 16 vCPUs (AMD EPYC), summing to 41 s.", "BoltzTraP2, band interpolation and Boltzmann transport, 3 runs (7 atoms, 3 bands): from 2 s (73 irreducible k-points) to 2 s (433 irreducible k-points) on 4 vCPUs (Intel Xeon), summing to 6 s.", "Together these used 12 vCPU-minutes."]}}